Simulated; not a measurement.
{"material": "amorphous Al₀.₅Sn₀.₅O₁.₀₇N₀.₄₆ on GaN", "family": "amorphous insulators on GaN and silicon carbide", "design": {"channel": "GaN", "host": "Al", "guest": "Sn", "share": 0.5, "nitrogen": 0.3}, "what": "one periodic stack of amorphous Al₀.₅Sn₀.₅O₁.₀₇N₀.₄₆ and GaN(0001), with two interfaces", "formula": "Al25Ga120Sn25H18N145O59", "method": "Quenched from the melt with the learned potential PET-MAD, and partly relaxed in r²SCAN with the channel's inner planes held. The barriers use this stack's line-up, HSE06 edges for the channel, and dielectric-dependent PBE0 edges for the vibrating glass. The channel is two mirrored halves, whose backs are capped with hydrogen and face each other across a gap.", "check_against_measurements": {"summary": "Barriers for holes were compared with 18 photoemission values from three groups, mostly of simple oxides on GaN. A change of insulator within one group's values was 0.63 eV off, against 1.03 eV for predicting no change, but among the metal oxides alone it was hardly better than predicting no change. Barriers for electrons failed the same check (1.6 eV off, no better than no change), and oxynitrides, the interface's own dipole and the other properties are unchecked.", "properties": {"barrier for holes": {"bar": "missed, with an error in a change of 0.63 eV, where 0.5 was allowed and predicting no change gives 1.03", "least_change_taken_as_resolved": "0.65 eV"}}, "failed": {"barrier for electrons": "an error in a change of 1.63 eV, against a bar of 0.50 and 1.60 for predicting no change"}}, "caveats": ["By our own rule, a cell is partly crystallised if its cations' strongest Bragg peak is over half a perfect crystal's. Glassy ones have 0.15 to 0.4 of it, and some lie between.", "The hybrid's gaps of these glasses can miss those of real films by about 2 eV either way. Silica's is 9.9 eV against a measured 8.9 (Afanas'ev and Stesmans, 2000), and MgO's barriers on GaN are 2.3 eV for holes and 0.1 for electrons, against a measured 1.2 and 2.8 (Supardan and colleagues, 2019)."], "caution": "Some of these results are doubtful; see the notes after them.", "against_photoemission": "This very pair wasn't compared. In the check's Al₂O₃ on GaN, the insulator's conduction edge over the channel's valence edge is 0.13 eV above the median of 3 series of measurements (whose values span 0.8 eV), and the barrier for holes is within 0.1 eV of the median of 2 series of measurements (whose values span 0.8 eV). In the check's Al₀.₆₄Ti₀.₃₆O₁.₆₈ on GaN, the insulator's conduction edge over the channel's valence edge is 1.55 eV above one group's measured value, and the barrier for holes is 0.66 eV above one group's measured value. Nitrogen moves the valence edge, and this design may miss by another amount.", "quench_ps": 13.8, "partly_crystallised": false, "strongest_bragg_peak_of_the_cations": 0.194, "barriers_ev": {"electrons": -0.193, "holes": -0.313}, "r2scan_gap_at_one_k_point_ev": 1.041, "largest_force_left_ev_angstrom": 0.125, "structure_from_learned_potential": {"lattice_angstrom": [[9.567, 5.524, 0.0], [-9.567, 5.524, 0.0], [0.0, 0.0, 46.805]], "sites_fractional": [["Ga", 0.9953, 0.4944, 0.5965], ["Ga", 0.1614, 0.8259, 0.6005], ["Ga", 0.0037, 0.9998, 0.5993], ["Ga", 0.1685, 0.3292, 0.6002], ["Ga", 0.3293, 0.6618, 0.6019], ["Ga", 0.3323, 0.1663, 0.6007], ["Ga", 0.4977, 0.4989, 0.6017], ["Ga", 0.668, 0.8321, 0.5994], ["Ga", 0.4967, 0.9972, 0.6032], ["Ga", 0.6623, 0.3276, 0.6015], ["Ga", 0.8277, 0.6589, 0.5975], ["Ga", 0.8314, 0.1637, 0.5956], ["N", 0.1659, 0.6638, 0.5861], ["N", 0.3288, 0.9952, 0.5877], ["N", 0.1683, 0.1649, 0.5849], ["N", 0.3327, 0.4993, 0.5867], ["N", 0.496, 0.8299, 0.5876], ["N", 0.4977, 0.3337, 0.5866], ["N", 0.6623, 0.6627, 0.5857], ["N", 0.8363, 0.9969, 0.5847], ["N", 0.6613, 0.1615, 0.5853], ["N", 0.8279, 0.4934, 0.5844], ["N", 0.9967, 0.8278, 0.5861], ["N", 0.0025, 0.3308, 0.585], ["Ga", 0.1676, 0.6671, 0.5442], ["Ga", 0.3334, 0.9998, 0.5452], ["Ga", 0.1675, 0.1668, 0.5439], ["Ga", 0.3337, 0.5002, 0.5448], ["Ga", 0.4991, 0.8334, 0.5453], ["Ga", 0.4999, 0.3339, 0.5449], ["Ga", 0.6652, 0.6658, 0.5441], ["Ga", 0.834, 0.9989, 0.5435], ["Ga", 0.6647, 0.1661, 0.5442], ["Ga", 0.8316, 0.4983, 0.5435], ["Ga", 1.0, 0.8329, 0.5442], ["Ga", 0.0012, 0.333, 0.5435], ["N", 0.0, 0.5, 0.5303], ["N", 0.1667, 0.8333, 0.5303], ["N", 0.0, 0.0, 0.5303], ["N", 0.1667, 0.3333, 0.5303], ["N", 0.3333, 0.6667, 0.5303], ["N", 0.3333, 0.1667, 0.5303], ["N", 0.5, 0.5, 0.5303], ["N", 0.6667, 0.8333, 0.5303], ["N", 0.5, 0.0, 0.5303], ["N", 0.6667, 0.3333, 0.5303], ["N", 0.8333, 0.6667, 0.5303], ["N", 0.8333, 0.1667, 0.5303], ["Ga", 0.0, 0.5, 0.4885], ["Ga", 0.1667, 0.8333, 0.4885], ["Ga", 0.0, 0.0, 0.4885], ["Ga", 0.1667, 0.3333, 0.4885], ["Ga", 0.3333, 0.6667, 0.4885], ["Ga", 0.3333, 0.1667, 0.4885], ["Ga", 0.5, 0.5, 0.4885], ["Ga", 0.6667, 0.8333, 0.4885], ["Ga", 0.5, 0.0, 0.4885], ["Ga", 0.6667, 0.3333, 0.4885], ["Ga", 0.8333, 0.6667, 0.4885], ["Ga", 0.8333, 0.1667, 0.4885], ["N", 0.1667, 0.6667, 0.4748], ["N", 0.3333, 1.0, 0.4748], ["N", 0.1667, 0.1667, 0.4748], ["N", 0.3333, 0.5, 0.4748], ["N", 0.5, 0.8333, 0.4748], ["N", 0.5, 0.3333, 0.4748], ["N", 0.6667, 0.6667, 0.4748], ["N", 0.8333, 1.0, 0.4748], ["N", 0.6667, 0.1667, 0.4748], ["N", 0.8333, 0.5, 0.4748], ["N", 0.0, 0.8333, 0.4748], ["N", 1.0, 0.3333, 0.4748], ["Ga", 0.1667, 0.6667, 0.433], ["Ga", 0.3333, 1.0, 0.433], ["Ga", 0.1667, 0.1667, 0.433], ["Ga", 0.3333, 0.5, 0.433], ["Ga", 0.5, 0.8333, 0.433], ["Ga", 0.5, 0.3333, 0.433], ["Ga", 0.6667, 0.6667, 0.433], ["Ga", 0.8333, 1.0, 0.433], ["Ga", 0.6667, 0.1667, 0.433], ["Ga", 0.8333, 0.5, 0.433], ["Ga", 0.0, 0.8333, 0.433], ["Ga", 1.0, 0.3333, 0.433], ["N", 0.0, 0.5, 0.4193], ["N", 0.1667, 0.8333, 0.4193], ["N", 0.0, 0.0, 0.4193], ["N", 0.1667, 0.3333, 0.4193], ["N", 0.3333, 0.6667, 0.4193], ["N", 0.3333, 0.1667, 0.4193], ["N", 0.5, 0.5, 0.4193], ["N", 0.6667, 0.8333, 0.4193], ["N", 0.5, 0.0, 0.4193], ["N", 0.6667, 0.3333, 0.4193], ["N", 0.8333, 0.6667, 0.4193], ["N", 0.8333, 0.1667, 0.4193], ["Ga", 0.0, 0.5, 0.3775], ["Ga", 0.1667, 0.8333, 0.3775], ["Ga", 0.0, 0.0, 0.3775], ["Ga", 0.1667, 0.3333, 0.3775], ["Ga", 0.3333, 0.6667, 0.3775], ["Ga", 0.3333, 0.1667, 0.3775], ["Ga", 0.5, 0.5, 0.3775], ["Ga", 0.6667, 0.8333, 0.3775], ["Ga", 0.5, 0.0, 0.3775], ["Ga", 0.6667, 0.3333, 0.3775], ["Ga", 0.8333, 0.6667, 0.3775], ["Ga", 0.8333, 0.1667, 0.3775], ["N", 0.1667, 0.6667, 0.3638], ["N", 0.3333, 1.0, 0.3638], ["N", 0.1667, 0.1667, 0.3638], ["N", 0.3333, 0.5, 0.3638], ["N", 0.5, 0.8333, 0.3638], ["N", 0.5, 0.3333, 0.3638], ["N", 0.6667, 0.6667, 0.3638], ["N", 0.8333, 1.0, 0.3638], ["N", 0.6667, 0.1667, 0.3638], ["N", 0.8333, 0.5, 0.3638], ["N", 0.0, 0.8333, 0.3638], ["N", 1.0, 0.3333, 0.3638], ["H", 0.3333, 1.0, 0.342], ["H", 0.1667, 0.1667, 0.342], ["H", 0.3333, 0.5, 0.342], ["H", 0.5, 0.8333, 0.342], ["H", 0.6667, 0.6667, 0.342], ["H", 0.6667, 0.1667, 0.342], ["H", 0.8333, 0.5, 0.342], ["H", 0.0, 0.8333, 0.342], ["H", 1.0, 0.3333, 0.342], ["Ga", 0.0059, 0.4992, 0.0001], ["Ga", 0.1726, 0.8279, 0.0014], ["Ga", 0.0046, 0.9928, 0.9991], ["Ga", 0.1742, 0.3359, 0.0026], ["Ga", 0.3447, 0.6708, 0.0004], ["Ga", 0.3411, 0.165, 0.9977], ["Ga", 0.5, 0.4951, 0.0047], ["Ga", 0.6767, 0.8291, 0.0007], ["Ga", 0.5128, 0.9991, 0.9986], ["Ga", 0.6689, 0.3285, 0.9978], ["Ga", 0.8337, 0.6557, 0.9973], ["Ga", 0.8397, 0.1664, 0.9997], ["N", 0.1734, 0.6638, 0.0144], ["N", 0.3424, 0.9983, 0.0123], ["N", 0.1715, 0.1624, 0.0121], ["N", 0.3373, 0.5028, 0.0163], ["N", 0.5127, 0.8358, 0.0142], ["N", 0.5027, 0.3262, 0.0142], ["N", 0.6726, 0.6623, 0.0144], ["N", 0.8421, 0.9996, 0.0128], ["N", 0.6731, 0.1663, 0.0133], ["N", 0.8357, 0.4941, 0.0131], ["N", 0.0019, 0.8257, 0.0132], ["N", 0.0038, 0.3319, 0.0143], ["Ga", 0.1674, 0.6658, 0.0557], ["Ga", 0.3354, 0.0004, 0.0547], ["Ga", 0.1676, 0.1655, 0.0548], ["Ga", 0.3336, 0.501, 0.0568], ["Ga", 0.5016, 0.834, 0.0555], ["Ga", 0.5004, 0.3309, 0.0555], ["Ga", 0.6684, 0.6668, 0.0557], ["Ga", 0.8347, 0.0004, 0.0551], ["Ga", 0.6674, 0.167, 0.0549], ["Ga", 0.8332, 0.4993, 0.0547], ["Ga", 0.9994, 0.8315, 0.055], ["Ga", 0.9998, 0.3334, 0.0556], ["N", 0.0, 0.5, 0.0692], ["N", 0.1667, 0.8333, 0.0692], ["N", 0.0, 0.0, 0.0692], ["N", 0.1667, 0.3333, 0.0692], ["N", 0.3333, 0.6667, 0.0692], ["N", 0.3333, 0.1667, 0.0692], ["N", 0.5, 0.5, 0.0692], ["N", 0.6667, 0.8333, 0.0692], ["N", 0.5, 0.0, 0.0692], ["N", 0.6667, 0.3333, 0.0692], ["N", 0.8333, 0.6667, 0.0692], ["N", 0.8333, 0.1667, 0.0692], ["Ga", 0.0, 0.5, 0.111], ["Ga", 0.1667, 0.8333, 0.111], ["Ga", 0.0, 0.0, 0.111], ["Ga", 0.1667, 0.3333, 0.111], ["Ga", 0.3333, 0.6667, 0.111], ["Ga", 0.3333, 0.1667, 0.111], ["Ga", 0.5, 0.5, 0.111], ["Ga", 0.6667, 0.8333, 0.111], ["Ga", 0.5, 0.0, 0.111], ["Ga", 0.6667, 0.3333, 0.111], ["Ga", 0.8333, 0.6667, 0.111], ["Ga", 0.8333, 0.1667, 0.111], ["N", 0.1667, 0.6667, 0.1247], ["N", 0.3333, 1.0, 0.1247], ["N", 0.1667, 0.1667, 0.1247], ["N", 0.3333, 0.5, 0.1247], ["N", 0.5, 0.8333, 0.1247], ["N", 0.5, 0.3333, 0.1247], ["N", 0.6667, 0.6667, 0.1247], ["N", 0.8333, 1.0, 0.1247], ["N", 0.6667, 0.1667, 0.1247], ["N", 0.8333, 0.5, 0.1247], ["N", 0.0, 0.8333, 0.1247], ["N", 1.0, 0.3333, 0.1247], ["Ga", 0.1667, 0.6667, 0.1665], ["Ga", 0.3333, 1.0, 0.1665], ["Ga", 0.1667, 0.1667, 0.1665], ["Ga", 0.3333, 0.5, 0.1665], ["Ga", 0.5, 0.8333, 0.1665], ["Ga", 0.5, 0.3333, 0.1665], ["Ga", 0.6667, 0.6667, 0.1665], ["Ga", 0.8333, 1.0, 0.1665], ["Ga", 0.6667, 0.1667, 0.1665], ["Ga", 0.8333, 0.5, 0.1665], ["Ga", 0.0, 0.8333, 0.1665], ["Ga", 1.0, 0.3333, 0.1665], ["N", 0.0, 0.5, 0.1801], ["N", 0.1667, 0.8333, 0.1801], ["N", 0.0, 0.0, 0.1801], ["N", 0.1667, 0.3333, 0.1801], ["N", 0.3333, 0.6667, 0.1801], ["N", 0.3333, 0.1667, 0.1801], ["N", 0.5, 0.5, 0.1801], ["N", 0.6667, 0.8333, 0.1801], ["N", 0.5, 0.0, 0.1801], ["N", 0.6667, 0.3333, 0.1801], ["N", 0.8333, 0.6667, 0.1801], ["N", 0.8333, 0.1667, 0.1801], ["Ga", 0.0, 0.5, 0.222], ["Ga", 0.1667, 0.8333, 0.222], ["Ga", 0.0, 0.0, 0.222], ["Ga", 0.1667, 0.3333, 0.222], ["Ga", 0.3333, 0.6667, 0.222], ["Ga", 0.3333, 0.1667, 0.222], ["Ga", 0.5, 0.5, 0.222], ["Ga", 0.6667, 0.8333, 0.222], ["Ga", 0.5, 0.0, 0.222], ["Ga", 0.6667, 0.3333, 0.222], ["Ga", 0.8333, 0.6667, 0.222], ["Ga", 0.8333, 0.1667, 0.222], ["N", 0.1667, 0.6667, 0.2356], ["N", 0.3333, 1.0, 0.2356], ["N", 0.1667, 0.1667, 0.2356], ["N", 0.3333, 0.5, 0.2356], ["N", 0.5, 0.8333, 0.2356], ["N", 0.5, 0.3333, 0.2356], ["N", 0.6667, 0.6667, 0.2356], ["N", 0.8333, 1.0, 0.2356], ["N", 0.6667, 0.1667, 0.2356], ["N", 0.8333, 0.5, 0.2356], ["N", 0.0, 0.8333, 0.2356], ["N", 1.0, 0.3333, 0.2356], ["H", 0.3333, 1.0, 0.2574], ["H", 0.1667, 0.1667, 0.2574], ["H", 0.3333, 0.5, 0.2574], ["H", 0.5, 0.8333, 0.2574], ["H", 0.6667, 0.6667, 0.2574], ["H", 0.6667, 0.1667, 0.2574], ["H", 0.8333, 0.5, 0.2574], ["H", 0.0, 0.8333, 0.2574], ["H", 1.0, 0.3333, 0.2574], ["O", 0.4734, 0.9097, 0.8623], ["O", 0.7702, 0.2881, 0.7368], ["O", 0.4036, 0.6369, 0.7037], ["O", 0.0381, 0.8448, 0.7956], ["O", 0.223, 0.8922, 0.8554], ["N", 0.9107, 0.5462, 0.6863], ["Sn", 0.6609, 0.992, 0.6581], ["N", 0.6449, 0.318, 0.9574], ["N", 0.7143, 0.9223, 0.8432], ["O", 0.8059, 0.6295, 0.6371], ["Al", 0.346, 0.5224, 0.9472], ["O", 0.5757, 0.7029, 0.7551], ["O", 0.56, 0.1623, 0.8292], ["N", 0.6602, 0.3295, 0.6415], ["Al", 0.585, 0.5563, 0.7693], ["Sn", 0.4074, 0.9223, 0.761], ["Sn", 0.3153, 0.4861, 0.6662], ["N", 0.0929, 0.4341, 0.6853], ["Al", 0.3844, 0.1577, 0.9214], ["N", 0.2041, 0.1864, 0.7557], ["O", 0.6946, 0.8235, 0.9604], ["O", 0.3156, 0.789, 0.9091], ["Al", 0.4497, 0.6925, 0.7847], ["O", 0.1269, 0.7869, 0.6412], ["N", 0.9142, 0.5713, 0.7469], ["Al", 0.8382, 0.8096, 0.9427], ["O", 0.0293, 0.0921, 0.8033], ["Al", 0.2049, 0.6948, 0.9419], ["N", 0.3684, 0.6944, 0.9603], ["O", 0.5292, 0.1536, 0.7722], ["O", 0.5366, 0.8854, 0.7905], ["O", 0.8828, 0.8131, 0.9052], ["Al", 0.1621, 0.9614, 0.9455], ["O", 0.1943, 0.7095, 0.7029], ["O", 0.9693, 0.4861, 0.6356], ["O", 0.4927, 0.5775, 0.9219], ["O", 0.0723, 0.6414, 0.8074], ["Sn", 0.0713, 0.9096, 0.8785], ["O", 0.3338, 0.6459, 0.8165], ["N", 0.8117, 0.6361, 0.9563], ["O", 0.8545, 0.1901, 0.9602], ["Al", 0.9032, 0.5283, 0.9312], ["Sn", 0.5756, 0.796, 0.8732], ["O", 0.9101, 0.8126, 0.6789], ["O", 0.4191, 0.5022, 0.7853], ["Sn", 0.6849, 0.1831, 0.9344], ["O", 0.1045, 0.5124, 0.8648], ["O", 0.7272, 0.6303, 0.7924], ["Al", 0.816, 0.4814, 0.6516], ["Sn", 0.4302, 0.4731, 0.8848], ["Al", 0.1652, 0.8299, 0.8184], ["O", 0.0943, 0.2165, 0.916], ["N", 0.0491, 0.1405, 0.6866], ["O", 0.0644, 0.6394, 0.9131], ["N", 0.6021, 0.6183, 0.8641], ["Sn", 0.959, 0.4505, 0.7198], ["Sn", 0.7833, 0.6383, 0.8762], ["O", 0.7873, 0.1679, 0.8153], ["O", 0.2882, 0.6319, 0.6424], ["O", 0.4987, 0.0974, 0.9091], ["N", 0.1763, 0.3118, 0.6404], ["Sn", 0.1588, 0.5391, 0.7853], ["Sn", 0.2439, 0.2975, 0.7935], ["Al", 0.2617, 0.6265, 0.7241], ["Al", 0.741, 0.2984, 0.8233], ["Al", 0.5455, 0.8354, 0.9447], ["Al", 0.3255, 0.0452, 0.7078], ["O", 0.7643, 0.4003, 0.7931], ["O", 0.5813, 0.4151, 0.749], ["Al", 0.2107, 0.6217, 0.8923], ["O", 0.7847, 0.1392, 0.6875], ["N", 0.6946, 0.847, 0.6391], ["N", 0.6612, 0.5842, 0.6992], ["O", 0.3262, 0.9471, 0.8011], ["O", 0.354, 0.1817, 0.6406], ["Al", 0.2034, 0.168, 0.661], ["N", 0.4911, 0.1914, 0.6961], ["O", 0.4514, 0.3312, 0.9103], ["N", 0.2248, 0.9958, 0.9081], ["N", 0.925, 0.8472, 0.7368], ["N", 0.5016, 0.0139, 0.644], ["Al", 0.556, 0.7697, 0.722], ["Al", 0.0979, 0.2205, 0.8796], ["Al", 0.6662, 0.3214, 0.7614], ["O", 0.1881, 0.3784, 0.9647], ["O", 0.4575, 0.4622, 0.9668], ["O", 0.3122, 0.122, 0.9579], ["Al", 0.4281, 0.1343, 0.8037], ["O", 0.566, 0.9983, 0.9597], ["Sn", 0.6103, 0.474, 0.9404], ["O", 0.1976, 0.0097, 0.6826], ["O", 0.2781, 0.9632, 0.7399], ["N", 0.3154, 0.3396, 0.6948], ["O", 0.0679, 0.0133, 0.6367], ["Sn", 0.9031, 0.9647, 0.7064], ["O", 0.8108, 0.3986, 0.8533], ["O", 0.0016, 0.9457, 0.9588], ["O", 0.3642, 0.6228, 0.8728], ["O", 0.1781, 0.8233, 0.9613], ["O", 0.6941, 0.8546, 0.6962], ["N", 0.5418, 0.9303, 0.7295], ["Sn", 0.1333, 0.2694, 0.7243], ["Sn", 0.9859, 0.2556, 0.662], ["Sn", 0.6873, 0.6893, 0.6613], ["N", 0.9167, 0.1007, 0.7405], ["Sn", 0.7344, 0.094, 0.7299], ["O", 0.0238, 0.5214, 0.9605], ["Al", 0.3625, 0.938, 0.8869], ["O", 0.9522, 0.7419, 0.8541], ["N", 0.1329, 0.3804, 0.8124], ["Al", 0.2388, 0.5069, 0.8423], ["Sn", 0.8684, 0.6669, 0.7146], ["O", 0.353, 0.2298, 0.8134], ["N", 0.1231, 0.447, 0.7422], ["Sn", 0.9031, 0.0873, 0.8332], ["O", 0.7543, 0.5064, 0.9074], ["Al", 0.069, 0.8881, 0.6593], ["Al", 0.9281, 0.3765, 0.8735], ["Sn", 0.8999, 0.6294, 0.7868], ["Sn", 0.5899, 0.9934, 0.8262], ["N", 0.313, 0.7016, 0.7606], ["Al", 0.5073, 0.18, 0.6562], ["O", 0.045, 0.0606, 0.8621], ["O", 0.833, 0.15, 0.6348], ["Sn", 0.5133, 0.3802, 0.7054], ["O", 0.4956, 0.5355, 0.6424], ["N", 0.8759, 0.3466, 0.9135], ["O", 0.2108, 0.5127, 0.9209], ["O", 0.9552, 0.2329, 0.8653], ["Sn", 0.1179, 0.622, 0.6649], ["O", 0.2534, 0.3597, 0.8637], ["Sn", 0.0304, 0.3306, 0.9367], ["Sn", 0.0307, 0.991, 0.7675], ["O", 0.6184, 0.8817, 0.911]]}, "structure_after_r2scan": {"lattice_angstrom": [[9.567, 5.524, 0.0], [-9.567, 5.524, 0.0], [0.0, 0.0, 46.805]], "sites_fractional": [["Ga", 0.9941, 0.4979, 0.5966], ["Ga", 0.1605, 0.8302, 0.6002], ["Ga", 0.0031, 0.0041, 0.5987], ["Ga", 0.1676, 0.3332, 0.5999], ["Ga", 0.3283, 0.666, 0.6013], ["Ga", 0.3315, 0.1704, 0.6004], ["Ga", 0.4964, 0.5024, 0.6013], ["Ga", 0.666, 0.8362, 0.5992], ["Ga", 0.4958, 0.0016, 0.603], ["Ga", 0.662, 0.3317, 0.6012], ["Ga", 0.8272, 0.6633, 0.5972], ["Ga", 0.8306, 0.1667, 0.5957], ["N", 0.1643, 0.6672, 0.5862], ["N", 0.328, 0.9991, 0.5876], ["N", 0.1679, 0.1692, 0.5848], ["N", 0.332, 0.5032, 0.5865], ["N", 0.4945, 0.8339, 0.5874], ["N", 0.4971, 0.3372, 0.5864], ["N", 0.6615, 0.6667, 0.5857], ["N", 0.8353, 0.0002, 0.5847], ["N", 0.6613, 0.1651, 0.5854], ["N", 0.8278, 0.4977, 0.5844], ["N", 0.9962, 0.832, 0.586], ["N", 0.0011, 0.3343, 0.5851], ["Ga", 0.1674, 0.6674, 0.5442], ["Ga", 0.3333, 0.0003, 0.5451], ["Ga", 0.1676, 0.1674, 0.5438], ["Ga", 0.3336, 0.5007, 0.5447], ["Ga", 0.4988, 0.8339, 0.5451], ["Ga", 0.4998, 0.3343, 0.5448], ["Ga", 0.6651, 0.6662, 0.5441], ["Ga", 0.8338, 0.9994, 0.5435], ["Ga", 0.6647, 0.1664, 0.5442], ["Ga", 0.8316, 0.4988, 0.5435], ["Ga", 0.9999, 0.8334, 0.5441], ["Ga", 0.001, 0.3334, 0.5436], ["N", 0.0, 0.5, 0.5303], ["N", 0.1667, 0.8333, 0.5303], ["N", 0.0, 0.0, 0.5303], ["N", 0.1667, 0.3333, 0.5303], ["N", 0.3333, 0.6667, 0.5303], ["N", 0.3333, 0.1667, 0.5303], ["N", 0.5, 0.5, 0.5303], ["N", 0.6667, 0.8333, 0.5303], ["N", 0.5, 0.0, 0.5303], ["N", 0.6667, 0.3333, 0.5303], ["N", 0.8333, 0.6667, 0.5303], ["N", 0.8333, 0.1667, 0.5303], ["Ga", 0.0, 0.5, 0.4885], ["Ga", 0.1667, 0.8333, 0.4885], ["Ga", 0.0, 0.0, 0.4885], ["Ga", 0.1667, 0.3333, 0.4885], ["Ga", 0.3333, 0.6667, 0.4885], ["Ga", 0.3333, 0.1667, 0.4885], ["Ga", 0.5, 0.5, 0.4885], ["Ga", 0.6667, 0.8333, 0.4885], ["Ga", 0.5, 0.0, 0.4885], ["Ga", 0.6667, 0.3333, 0.4885], ["Ga", 0.8333, 0.6667, 0.4885], ["Ga", 0.8333, 0.1667, 0.4885], ["N", 0.1667, 0.6667, 0.4748], ["N", 0.3333, 1.0, 0.4748], ["N", 0.1667, 0.1667, 0.4748], ["N", 0.3333, 0.5, 0.4748], ["N", 0.5, 0.8333, 0.4748], ["N", 0.5, 0.3333, 0.4748], ["N", 0.6667, 0.6667, 0.4748], ["N", 0.8333, 1.0, 0.4748], ["N", 0.6667, 0.1667, 0.4748], ["N", 0.8333, 0.5, 0.4748], ["N", 0.0, 0.8333, 0.4748], ["N", 1.0, 0.3333, 0.4748], ["Ga", 0.1667, 0.6667, 0.433], ["Ga", 0.3333, 1.0, 0.433], ["Ga", 0.1667, 0.1667, 0.433], ["Ga", 0.3333, 0.5, 0.433], ["Ga", 0.5, 0.8333, 0.433], ["Ga", 0.5, 0.3333, 0.433], ["Ga", 0.6667, 0.6667, 0.433], ["Ga", 0.8333, 1.0, 0.433], ["Ga", 0.6667, 0.1667, 0.433], ["Ga", 0.8333, 0.5, 0.433], ["Ga", 0.0, 0.8333, 0.433], ["Ga", 1.0, 0.3333, 0.433], ["N", 0.0, 0.5, 0.4193], ["N", 0.1667, 0.8333, 0.4193], ["N", 0.0, 0.0, 0.4193], ["N", 0.1667, 0.3333, 0.4193], ["N", 0.3333, 0.6667, 0.4193], ["N", 0.3333, 0.1667, 0.4193], ["N", 0.5, 0.5, 0.4193], ["N", 0.6667, 0.8333, 0.4193], ["N", 0.5, 0.0, 0.4193], ["N", 0.6667, 0.3333, 0.4193], ["N", 0.8333, 0.6667, 0.4193], ["N", 0.8333, 0.1667, 0.4193], ["Ga", 0.0, 0.5, 0.3775], ["Ga", 0.1667, 0.8333, 0.3775], ["Ga", 0.0, 0.0, 0.3775], ["Ga", 0.1667, 0.3333, 0.3775], ["Ga", 0.3333, 0.6667, 0.3775], ["Ga", 0.3333, 0.1667, 0.3775], ["Ga", 0.5, 0.5, 0.3775], ["Ga", 0.6667, 0.8333, 0.3775], ["Ga", 0.5, 0.0, 0.3775], ["Ga", 0.6667, 0.3333, 0.3775], ["Ga", 0.8333, 0.6667, 0.3775], ["Ga", 0.8333, 0.1667, 0.3775], ["N", 0.1667, 0.6667, 0.3638], ["N", 0.3333, 1.0, 0.3638], ["N", 0.1667, 0.1667, 0.3638], ["N", 0.3333, 0.5, 0.3638], ["N", 0.5, 0.8333, 0.3638], ["N", 0.5, 0.3333, 0.3638], ["N", 0.6667, 0.6667, 0.3638], ["N", 0.8333, 1.0, 0.3638], ["N", 0.6667, 0.1667, 0.3638], ["N", 0.8333, 0.5, 0.3638], ["N", 0.0, 0.8333, 0.3638], ["N", 1.0, 0.3333, 0.3638], ["H", 0.3333, 1.0, 0.342], ["H", 0.1667, 0.1667, 0.342], ["H", 0.3333, 0.5, 0.342], ["H", 0.5, 0.8333, 0.342], ["H", 0.6667, 0.6667, 0.342], ["H", 0.6667, 0.1667, 0.342], ["H", 0.8333, 0.5, 0.342], ["H", 0.0, 0.8333, 0.342], ["H", 1.0, 0.3333, 0.342], ["Ga", 0.0028, 0.5013, 0.0002], ["Ga", 0.1694, 0.8301, 0.0013], ["Ga", 0.0016, 0.9947, 0.9991], ["Ga", 0.1713, 0.338, 0.0022], ["Ga", 0.3416, 0.6739, 0.0005], ["Ga", 0.3372, 0.1662, 0.9978], ["Ga", 0.4965, 0.4972, 0.0047], ["Ga", 0.6734, 0.8308, 0.0004], ["Ga", 0.5101, 0.0014, 0.9987], ["Ga", 0.6653, 0.331, 0.9978], ["Ga", 0.8307, 0.6578, 0.9972], ["Ga", 0.8366, 0.1688, 0.9997], ["N", 0.1704, 0.6662, 0.0143], ["N", 0.3398, 0.0001, 0.0123], ["N", 0.1686, 0.1646, 0.0119], ["N", 0.334, 0.5047, 0.0161], ["N", 0.5106, 0.8381, 0.0142], ["N", 0.4992, 0.3283, 0.014], ["N", 0.6698, 0.6643, 0.0142], ["N", 0.8392, 0.0015, 0.0125], ["N", 0.6705, 0.1687, 0.0132], ["N", 0.8332, 0.4963, 0.013], ["N", 0.9993, 0.8278, 0.0131], ["N", 0.0014, 0.334, 0.0141], ["Ga", 0.1671, 0.6662, 0.0557], ["Ga", 0.3351, 0.0005, 0.0547], ["Ga", 0.1672, 0.166, 0.0548], ["Ga", 0.3331, 0.5012, 0.0567], ["Ga", 0.5015, 0.8343, 0.0555], ["Ga", 0.5, 0.3314, 0.0555], ["Ga", 0.6682, 0.6671, 0.0557], ["Ga", 0.8343, 0.0006, 0.055], ["Ga", 0.667, 0.1673, 0.0549], ["Ga", 0.8328, 0.4996, 0.0548], ["Ga", 0.999, 0.8317, 0.055], ["Ga", 0.9996, 0.3337, 0.0556], ["N", 0.0, 0.5, 0.0692], ["N", 0.1667, 0.8333, 0.0692], ["N", 0.0, 0.0, 0.0692], ["N", 0.1667, 0.3333, 0.0692], ["N", 0.3333, 0.6667, 0.0692], ["N", 0.3333, 0.1667, 0.0692], ["N", 0.5, 0.5, 0.0692], ["N", 0.6667, 0.8333, 0.0692], ["N", 0.5, 0.0, 0.0692], ["N", 0.6667, 0.3333, 0.0692], ["N", 0.8333, 0.6667, 0.0692], ["N", 0.8333, 0.1667, 0.0692], ["Ga", 0.0, 0.5, 0.111], ["Ga", 0.1667, 0.8333, 0.111], ["Ga", 0.0, 0.0, 0.111], ["Ga", 0.1667, 0.3333, 0.111], ["Ga", 0.3333, 0.6667, 0.111], ["Ga", 0.3333, 0.1667, 0.111], ["Ga", 0.5, 0.5, 0.111], ["Ga", 0.6667, 0.8333, 0.111], ["Ga", 0.5, 0.0, 0.111], ["Ga", 0.6667, 0.3333, 0.111], ["Ga", 0.8333, 0.6667, 0.111], ["Ga", 0.8333, 0.1667, 0.111], ["N", 0.1667, 0.6667, 0.1247], ["N", 0.3333, 1.0, 0.1247], ["N", 0.1667, 0.1667, 0.1247], ["N", 0.3333, 0.5, 0.1247], ["N", 0.5, 0.8333, 0.1247], ["N", 0.5, 0.3333, 0.1247], ["N", 0.6667, 0.6667, 0.1247], ["N", 0.8333, 1.0, 0.1247], ["N", 0.6667, 0.1667, 0.1247], ["N", 0.8333, 0.5, 0.1247], ["N", 0.0, 0.8333, 0.1247], ["N", 1.0, 0.3333, 0.1247], ["Ga", 0.1667, 0.6667, 0.1665], ["Ga", 0.3333, 1.0, 0.1665], ["Ga", 0.1667, 0.1667, 0.1665], ["Ga", 0.3333, 0.5, 0.1665], ["Ga", 0.5, 0.8333, 0.1665], ["Ga", 0.5, 0.3333, 0.1665], ["Ga", 0.6667, 0.6667, 0.1665], ["Ga", 0.8333, 1.0, 0.1665], ["Ga", 0.6667, 0.1667, 0.1665], ["Ga", 0.8333, 0.5, 0.1665], ["Ga", 0.0, 0.8333, 0.1665], ["Ga", 1.0, 0.3333, 0.1665], ["N", 0.0, 0.5, 0.1801], ["N", 0.1667, 0.8333, 0.1801], ["N", 0.0, 0.0, 0.1801], ["N", 0.1667, 0.3333, 0.1801], ["N", 0.3333, 0.6667, 0.1801], ["N", 0.3333, 0.1667, 0.1801], ["N", 0.5, 0.5, 0.1801], ["N", 0.6667, 0.8333, 0.1801], ["N", 0.5, 0.0, 0.1801], ["N", 0.6667, 0.3333, 0.1801], ["N", 0.8333, 0.6667, 0.1801], ["N", 0.8333, 0.1667, 0.1801], ["Ga", 0.0, 0.5, 0.222], ["Ga", 0.1667, 0.8333, 0.222], ["Ga", 0.0, 0.0, 0.222], ["Ga", 0.1667, 0.3333, 0.222], ["Ga", 0.3333, 0.6667, 0.222], ["Ga", 0.3333, 0.1667, 0.222], ["Ga", 0.5, 0.5, 0.222], ["Ga", 0.6667, 0.8333, 0.222], ["Ga", 0.5, 0.0, 0.222], ["Ga", 0.6667, 0.3333, 0.222], ["Ga", 0.8333, 0.6667, 0.222], ["Ga", 0.8333, 0.1667, 0.222], ["N", 0.1667, 0.6667, 0.2356], ["N", 0.3333, 1.0, 0.2356], ["N", 0.1667, 0.1667, 0.2356], ["N", 0.3333, 0.5, 0.2356], ["N", 0.5, 0.8333, 0.2356], ["N", 0.5, 0.3333, 0.2356], ["N", 0.6667, 0.6667, 0.2356], ["N", 0.8333, 1.0, 0.2356], ["N", 0.6667, 0.1667, 0.2356], ["N", 0.8333, 0.5, 0.2356], ["N", 0.0, 0.8333, 0.2356], ["N", 1.0, 0.3333, 0.2356], ["H", 0.3333, 1.0, 0.2574], ["H", 0.1667, 0.1667, 0.2574], ["H", 0.3333, 0.5, 0.2574], ["H", 0.5, 0.8333, 0.2574], ["H", 0.6667, 0.6667, 0.2574], ["H", 0.6667, 0.1667, 0.2574], ["H", 0.8333, 0.5, 0.2574], ["H", 0.0, 0.8333, 0.2574], ["H", 1.0, 0.3333, 0.2574], ["O", 0.4618, 0.9202, 0.8626], ["O", 0.764, 0.3023, 0.737], ["O", 0.399, 0.6519, 0.7037], ["O", 0.0309, 0.8627, 0.7951], ["O", 0.2114, 0.9026, 0.8546], ["N", 0.9074, 0.5576, 0.6864], ["Sn", 0.6585, 0.0008, 0.6587], ["N", 0.6393, 0.3233, 0.9573], ["N", 0.6974, 0.9271, 0.8423], ["O", 0.8039, 0.637, 0.6369], ["Al", 0.3392, 0.528, 0.9471], ["O", 0.5717, 0.7217, 0.7546], ["O", 0.5497, 0.1781, 0.8294], ["N", 0.6583, 0.3369, 0.641], ["Al", 0.5787, 0.5736, 0.7685], ["Sn", 0.4037, 0.9398, 0.7608], ["Sn", 0.3119, 0.4953, 0.6659], ["N", 0.0927, 0.4467, 0.6853], ["Al", 0.3768, 0.1648, 0.9216], ["N", 0.1963, 0.2018, 0.7561], ["O", 0.6886, 0.8259, 0.9599], ["O", 0.3059, 0.7952, 0.9091], ["Al", 0.446, 0.7113, 0.7845], ["O", 0.1222, 0.7944, 0.6409], ["N", 0.9071, 0.585, 0.7468], ["Al", 0.8328, 0.8128, 0.9427], ["O", 0.0119, 0.1065, 0.8033], ["Al", 0.1964, 0.6957, 0.942], ["N", 0.3628, 0.7001, 0.9603], ["O", 0.5237, 0.1723, 0.7722], ["O", 0.5322, 0.9047, 0.7902], ["O", 0.8743, 0.8158, 0.905], ["Al", 0.1564, 0.9642, 0.9453], ["O", 0.1916, 0.7256, 0.7021], ["O", 0.9666, 0.4919, 0.6359], ["O", 0.4828, 0.5831, 0.9215], ["O", 0.069, 0.6606, 0.8064], ["Sn", 0.0606, 0.9158, 0.8783], ["O", 0.3339, 0.6637, 0.8166], ["N", 0.8071, 0.639, 0.956], ["O", 0.8483, 0.1963, 0.9601], ["Al", 0.8941, 0.5342, 0.9315], ["Sn", 0.563, 0.803, 0.8729], ["O", 0.9045, 0.8238, 0.6786], ["O", 0.4121, 0.518, 0.7838], ["Sn", 0.678, 0.1877, 0.9343], ["O", 0.0956, 0.5225, 0.8645], ["O", 0.7211, 0.6477, 0.7914], ["Al", 0.8126, 0.4885, 0.6518], ["Sn", 0.4205, 0.4796, 0.8846], ["Al", 0.1585, 0.8479, 0.8175], ["O", 0.084, 0.2244, 0.9152], ["N", 0.0468, 0.1524, 0.6864], ["O", 0.0539, 0.6449, 0.913], ["N", 0.5923, 0.6246, 0.8638], ["Sn", 0.9526, 0.4634, 0.7203], ["Sn", 0.7725, 0.6401, 0.8756], ["O", 0.7746, 0.1793, 0.8167], ["O", 0.2849, 0.6397, 0.6419], ["O", 0.4916, 0.1054, 0.9093], ["N", 0.1737, 0.3199, 0.6402], ["Sn", 0.1557, 0.558, 0.7848], ["Sn", 0.2374, 0.3156, 0.7933], ["Al", 0.2571, 0.6423, 0.7238], ["Al", 0.7313, 0.3127, 0.8239], ["Al", 0.5399, 0.8401, 0.9446], ["Al", 0.3218, 0.0548, 0.7072], ["O", 0.759, 0.4169, 0.7936], ["O", 0.5773, 0.4316, 0.7487], ["Al", 0.2009, 0.6297, 0.8922], ["O", 0.7815, 0.1549, 0.6876], ["N", 0.6829, 0.8505, 0.639], ["N", 0.6568, 0.5935, 0.6984], ["O", 0.3202, 0.9643, 0.8007], ["O", 0.3503, 0.1889, 0.6402], ["Al", 0.1979, 0.1742, 0.6603], ["N", 0.4865, 0.2024, 0.6957], ["O", 0.4424, 0.3371, 0.91], ["N", 0.2179, 0.0022, 0.9077], ["N", 0.9237, 0.8627, 0.7362], ["N", 0.499, 0.0216, 0.6438], ["Al", 0.5502, 0.7873, 0.7215], ["Al", 0.0883, 0.2294, 0.879], ["Al", 0.6629, 0.3393, 0.7618], ["O", 0.1829, 0.383, 0.9642], ["O", 0.4535, 0.4699, 0.9666], ["O", 0.3053, 0.1252, 0.9579], ["Al", 0.4201, 0.1513, 0.8034], ["O", 0.5609, 0.0028, 0.9595], ["Sn", 0.6032, 0.4783, 0.9403], ["O", 0.193, 0.0185, 0.682], ["O", 0.2735, 0.9777, 0.7395], ["N", 0.3122, 0.3525, 0.695], ["O", 0.0623, 0.0203, 0.6366], ["Sn", 0.8986, 0.9782, 0.706], ["O", 0.8029, 0.4138, 0.8539], ["O", 0.996, 0.9486, 0.9585], ["O", 0.355, 0.6314, 0.8727], ["O", 0.1714, 0.826, 0.9611], ["O", 0.6895, 0.8721, 0.696], ["N", 0.5357, 0.9481, 0.7286], ["Sn", 0.1298, 0.2854, 0.724], ["Sn", 0.9846, 0.2683, 0.6619], ["Sn", 0.6829, 0.6953, 0.6605], ["N", 0.9112, 0.1139, 0.7403], ["Sn", 0.7297, 0.109, 0.7299], ["O", 0.0182, 0.5253, 0.9603], ["Al", 0.3518, 0.9461, 0.8878], ["O", 0.9383, 0.751, 0.8532], ["N", 0.1286, 0.3997, 0.8118], ["Al", 0.2331, 0.5221, 0.8418], ["Sn", 0.8628, 0.6802, 0.7143], ["O", 0.3431, 0.2447, 0.8135], ["N", 0.1178, 0.4631, 0.7419], ["Sn", 0.8864, 0.0922, 0.8339], ["O", 0.7444, 0.5106, 0.9073], ["Al", 0.0637, 0.8955, 0.6591], ["Al", 0.9195, 0.387, 0.8735], ["Sn", 0.8946, 0.6477, 0.7865], ["Sn", 0.5761, 0.0063, 0.8267], ["N", 0.3095, 0.719, 0.7602], ["Al", 0.5049, 0.1889, 0.656], ["O", 0.0328, 0.0669, 0.8622], ["O", 0.833, 0.1534, 0.635], ["Sn", 0.5079, 0.3899, 0.7057], ["O", 0.4917, 0.5407, 0.6419], ["N", 0.8668, 0.3521, 0.9134], ["O", 0.202, 0.5221, 0.9211], ["O", 0.9465, 0.2435, 0.8647], ["Sn", 0.1152, 0.6317, 0.6648], ["O", 0.244, 0.3689, 0.8632], ["Sn", 0.0224, 0.3381, 0.9367], ["Sn", 0.0157, 0.0093, 0.7673], ["O", 0.6104, 0.8895, 0.9107]]}, "definitions": "The barrier for holes is the channel's valence edge less the insulator's, and that for electrons is the insulator's conduction edge less the channel's. By our own rule, the glass's valence edge passes over one filled level for every 20 anions, which in oxides usually puts it 0.2 to 0.7 eV under the highest, and with nitrogen can put it further. Its conduction edge passes over up to as many empty levels that are spread over fewer than ten atoms.", "notes_on_the_results": {"known_limit": "Against 12 measured cases on GaN and SiC, ten of this method's conduction edges were within about 0.8 eV, as often high as low. MgO's was about 3 eV too low, and that of an oxide of Al and Ti 1.5 eV too high. So a change in the barrier for electrons between insulators was no better than predicting none. "}, "run_times": ["r²SCAN and HSE06 on the channel's crystal (4 atoms): 11 s on 16 vCPUs (Intel Xeon).", "melt, quench and vibrations of the glass with PET-MAD, 6 runs (121 atoms): 2,800 to 3,407 s each on 4 vCPUs (AMD EPYC).", "r²SCAN relaxation of the glass in the DFT code, 6 runs (121 atoms): 227 to 427 s each on 16 vCPUs (AMD EPYC).", "levels of the glass in the DFT code, once with HSE06 and twice with dielectric-dependent PBE0, 6 runs (121 atoms): 263 to 874 s each on 16 vCPUs (AMD EPYC, Intel Xeon).", "melt and quench of the insulator on the channel with PET-MAD, 10 runs (302 atoms): 871 to 1,861 s each on 16 vCPUs (AMD EPYC, Intel Xeon).", "r²SCAN relaxation of the stack in the DFT code, 10 runs (392 atoms): 388 to 1,066 s each on 16 vCPUs (AMD EPYC, Intel Xeon)."]}